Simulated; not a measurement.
{"material": "amorphous SiO₂/largely crystalline HfO₂ with an oxide layer of 75% Ca and 25% Na", "family": "dipole layers between amorphous silica and largely crystalline hafnia", "design": {"dopant": "Ca", "codopant": "Na", "share": 25}, "added_cations_1e14_per_cm2": {"Ca": 5.44, "Na": 1.81}, "method": "Learned potentials made this structure. NEP89 quenched the two films, and PET-MAD relaxed them, and then, with every mass set to 25 u, melted the middle of the stack at 5000 K, held it at 3200 K for 4.5 ps, cooled it to 1400 K in 9 ps and then to 100 K, and relaxed it. r²SCAN at 500 eV (PAW, Γ point, dipole correction) then relaxed it for up to 12 steps, towards 0.12 eV/Å. Atoms tagged 0 stayed where the potentials put them, and those tagged 2 moved as one body. The undoped stacks' and crystalline oxides' values were calculated beforehand in the DFT code, with the same PAW files. A threshold shift is the vacuum step of a blank, which is the same stack with a layer of HfO₂, less this stack's.", "check_against_measurements": "This method missed its check: for six elements, differences between mean shifts were 0.32 V off, where 0.25 was allowed and predicting no change gives 0.44. That supports a large change's direction, and not its size. The other quantities are unchecked. No measured shift was compared for Ca. No measured shift was compared for Na.", "limits": "There is no silicon channel, gate metal or fixed charge, and the layer was put at the interface by hand. The potentials have no explicit long-range electrostatics. PET-MAD's energies favour large dipoles more than r²SCAN's do, so it probably exaggerates differences between layers. The slab's free faces can set its gap. The melt's height is fixed by an assumed volume for each oxide, which the added thickness mostly repeats.", "note": "This is one small glass. Its step scatters from glass to glass by 0.6 to 1.2 V, depending on the layer, so only the mean of many is a prediction. A state's shares are as the DFT code divides it among the atoms, and another division would give other shares.", "zero_of_the_shifts": "The blank only adds HfO₂ to HfO₂, which should shift nothing, yet its vacuum step lies 0.26 ± 0.05 V from that of the stack with no layer, for an unknown cause. So the zero of these shifts is unsure by about that much, and those from the blank were mostly more negative than the measured ones.", "threshold_shift_of_all_cells_V": {"mean": -1.138, "standard_error": 0.086, "cells": 128, "mean_from_the_stack_with_no_layer": -0.874}, "r2SCAN": {"vacuum_step_hafnia_less_silica_eV": -0.199, "slab_gap_eV": 3.925, "highest_filled_state_shares": {"O": 0.95, "Si": 0.0, "Hf": 0.04, "Ca": 0.01, "Na": 0.0}, "lowest_empty_state_shares": {"O": 0.53, "Si": 0.13, "Hf": 0.32, "Ca": 0.02, "Na": 0.01}, "threshold_shift_V": -0.777, "largest_force_left_eV_per_angstrom": 0.098, "dopants": {"Ca": {"effective_coordination_number": 4.57, "oxygen_bond_angstrom": 2.32, "share_of_its_oxygens_on_Si": 0.54, "share_of_its_oxygens_on_Hf": 0.67}, "Na": {"effective_coordination_number": 4.85, "oxygen_bond_angstrom": 2.463, "share_of_its_oxygens_on_Si": 0.42, "share_of_its_oxygens_on_Hf": 0.67}}, "Si_O_Si_bridges": 42, "oxygens_on_one_Si": 12, "O_O_bonds": 0}, "structure_from_the_learned_potentials": {"cell_angstrom": [10.5, 10.5, 29.0], "elements": "O O O O O O Si O Si Si Si O O O O O Si Si Si O O O O O O Si Si Si O O O Si O O O O Si O O O O Si O O O O Si Si O O Si Si O O Si O O O O O Si Si Si Si O O O Si O O O Si O O Hf O O Hf O Hf O O O Hf O Hf O O O O Hf O Hf Hf Hf Hf O O O O O O Hf O O O Hf O Hf O O O O Hf O O Hf Hf O O O Hf O O Hf O Hf O O O Hf Hf O O O Hf Hf O O O O Hf O O O Ca O Ca O Ca Ca Na O O Na Ca Ca O O", "tags": "101110011011010001010010011000100001011110010000100011110011111001010101211122122221221112212111211211222111121122221212211221122111221221112221111111111111111", "positions_angstrom": [[9.881, 3.385, 12.231], [5.072, 6.774, 6.705], [3.542, 3.633, 10.506], [7.732, 4.692, 11.761], [8.311, 7.383, 13.485], [7.881, 7.636, 6.368], [1.552, 8.604, 6.711], [5.577, 9.017, 10.634], [4.038, 5.114, 10.004], [4.148, 9.952, 6.543], [7.538, 2.613, 16.049], [3.304, 6.222, 10.984], [2.979, 3.093, 6.613], [5.827, 1.152, 14.098], [3.766, 5.393, 8.435], [9.77, 1.144, 8.8], [4.413, 2.364, 6.844], [8.434, 8.655, 12.565], [8.202, 1.289, 9.204], [1.035, 6.763, 9.928], [1.189, 4.68, 8.194], [5.832, 3.13, 6.536], [3.042, 8.644, 10.209], [2.469, 7.542, 7.575], [9.342, 5.638, 5.647], [2.215, 7.386, 10.782], [4.11, 9.526, 11.048], [9.357, 4.074, 6.094], [6.7, 7.83, 8.56], [0.802, 9.751, 7.574], [7.933, 8.221, 11.032], [0.252, 5.694, 9.055], [4.373, 0.968, 5.996], [9.897, 6.681, 8.055], [2.63, 5.498, 6.112], [8.123, 2.498, 10.302], [3.447, 0.871, 8.997], [2.61, 4.299, 12.792], [0.665, 9.993, 10.287], [5.613, 5.26, 10.35], [1.476, 8.048, 12.083], [7.42, 2.819, 6.816], [1.883, 1.278, 8.814], [4.067, 7.975, 14.895], [0.444, 3.66, 6.006], [4.423, 2.023, 8.432], [1.805, 4.212, 6.738], [0.62, 0.262, 8.813], [1.58, 0.042, 12.86], [3.784, 10.035, 8.136], [9.432, 7.019, 6.515], [6.34, 7.835, 6.982], [6.316, 9.336, 15.476], [9.75, 4.779, 9.972], [6.979, 8.828, 9.872], [4.064, 9.338, 12.632], [8.34, 2.939, 5.408], [7.462, 1.465, 7.749], [9.786, 9.479, 12.425], [3.902, 0.564, 10.533], [3.725, 3.38, 12.144], [8.942, 3.821, 11.033], [6.911, 0.084, 14.642], [3.541, 6.37, 7.16], [8.438, 3.956, 7.492], [7.54, 10.378, 9.692], [2.795, 9.296, 5.838], [6.129, 4.954, 11.888], [5.598, 9.187, 6.418], [8.179, 3.746, 15.157], [0.24, 7.899, 5.971], [0.777, 9.564, 11.872], [7.742, 3.059, 21.574], [8.945, 4.569, 19.854], [2.737, 6.579, 19.471], [7.949, 1.046, 15.463], [7.742, 10.06, 21.575], [3.904, 1.305, 22.071], [8.294, 2.465, 17.505], [1.238, 6.554, 23.166], [7.786, 1.307, 23.531], [10.27, 6.556, 21.772], [10.27, 3.056, 21.774], [7.671, 2.873, 19.392], [2.533, 4.805, 23.542], [1.239, 3.054, 23.167], [1.318, 8.231, 19.291], [6.462, 1.282, 19.548], [9.049, 1.015, 19.842], [7.786, 4.807, 23.529], [6.493, 3.054, 23.161], [3.992, 8.042, 20.026], [9.156, 4.805, 22.059], [2.817, 9.558, 14.349], [2.223, 2.838, 19.499], [1.07, 8.034, 17.099], [0.092, 1.305, 23.587], [5.134, 6.371, 17.273], [6.072, 9.153, 18.384], [5.346, 1.304, 23.592], [5.88, 2.79, 16.294], [9.036, 8.764, 19.89], [1.239, 10.054, 23.167], [0.092, 4.806, 23.588], [2.492, 6.558, 21.585], [1.367, 4.93, 19.866], [1.761, 4.147, 16.212], [10.02, 6.81, 17.441], [4.307, 2.172, 14.957], [10.268, 10.054, 21.776], [1.374, 2.395, 15.415], [0.979, 5.298, 14.868], [5.017, 10.055, 21.779], [6.493, 6.554, 23.16], [2.533, 1.308, 23.544], [5.346, 8.304, 23.592], [7.447, 10.1, 19.536], [9.156, 1.305, 22.059], [3.672, 1.588, 20.024], [2.491, 3.059, 21.584], [7.743, 6.559, 21.574], [4.987, 8.279, 16.782], [3.217, 8.776, 17.404], [2.534, 8.307, 23.541], [3.905, 8.304, 22.07], [1.151, 1.207, 19.11], [10.358, 5.284, 18.651], [5.346, 4.804, 23.592], [7.785, 8.306, 23.529], [3.138, 3.243, 17.777], [0.232, 9.911, 19.52], [4.799, 4.421, 17.625], [0.092, 8.304, 23.589], [5.017, 3.055, 21.779], [7.417, 9.864, 13.193], [6.493, 10.054, 23.161], [9.156, 8.305, 22.059], [1.354, 8.596, 15.203], [5.378, 3.532, 12.305], [0.381, 3.679, 17.668], [5.017, 6.554, 21.778], [3.904, 4.804, 22.071], [2.491, 10.061, 21.585], [4.011, 4.998, 19.649], [0.001, 9.764, 17.564], [1.131, 2.45, 13.22], [3.771, 4.192, 15.533], [9.286, 5.278, 14.034], [5.566, 5.985, 12.948], [3.11, 5.983, 14.054], [10.412, 1.498, 16.978], [6.295, 1.423, 11.888], [6.386, 4.168, 18.72], [2.066, 6.12, 17.559], [6.266, 6.433, 19.696], [3.899, 10.091, 19.18], [5.851, 8.016, 13.505], [3.508, 0.485, 15.508], [3.526, 2.027, 13.032]]}, "structure_after_r2SCAN": {"cell_angstrom": [10.5, 10.5, 29.0], "elements": "O O O O O O Si O Si Si Si O O O O O Si Si Si O O O O O O Si Si Si O O O Si O O O O Si O O O O Si O O O O Si Si O O Si Si O O Si O O O O O Si Si Si Si O O O Si O O O Si O O Hf O O Hf O Hf O O O Hf O Hf O O O O Hf O Hf Hf Hf Hf O O O O O O Hf O O O Hf O Hf O O O O Hf O O Hf Hf O O O Hf O O Hf O Hf O O O Hf Hf O O O Hf Hf O O O O Hf O O O Ca O Ca O Ca Ca Na O O Na Ca Ca O O", "tags": "101110011011010001010010011000100001011110010000100011110011111001010101211122122221221112212111211211222111121122221212211221122111221221112221111111111111111", "positions_angstrom": [[9.86, 3.3, 12.149], [5.072, 6.774, 6.705], [3.577, 3.552, 10.408], [7.738, 4.667, 11.732], [8.281, 7.233, 13.408], [7.881, 7.636, 6.368], [1.552, 8.604, 6.711], [5.594, 9.031, 10.619], [4.048, 5.057, 9.988], [4.148, 9.952, 6.543], [7.406, 2.4, 15.899], [3.307, 6.156, 10.968], [2.979, 3.093, 6.613], [5.697, 0.904, 14.022], [3.766, 5.393, 8.435], [9.77, 1.144, 8.8], [4.413, 2.364, 6.844], [8.413, 8.519, 12.517], [8.202, 1.289, 9.204], [1.045, 6.754, 9.912], [1.189, 4.68, 8.194], [5.832, 3.13, 6.536], [3.078, 8.573, 10.141], [2.469, 7.542, 7.575], [9.342, 5.638, 5.647], [2.248, 7.34, 10.758], [4.103, 9.482, 11.01], [9.357, 4.074, 6.094], [6.7, 7.83, 8.56], [0.802, 9.751, 7.574], [7.936, 8.13, 10.966], [0.252, 5.694, 9.055], [4.373, 0.968, 5.996], [9.897, 6.681, 8.055], [2.63, 5.498, 6.112], [8.083, 2.514, 10.253], [3.447, 0.871, 8.997], [2.636, 4.156, 12.639], [0.66, 9.955, 10.255], [5.623, 5.204, 10.321], [1.501, 8.009, 12.044], [7.42, 2.819, 6.816], [1.883, 1.278, 8.814], [3.976, 7.744, 14.701], [0.444, 3.66, 6.006], [4.423, 2.023, 8.432], [1.805, 4.212, 6.738], [0.62, 0.262, 8.813], [1.53, -0.032, 12.827], [3.784, 10.035, 8.136], [9.432, 7.019, 6.515], [6.34, 7.835, 6.982], [6.225, 9.083, 15.358], [9.736, 4.78, 9.942], [6.992, 8.819, 9.863], [4.015, 9.235, 12.571], [8.34, 2.939, 5.408], [7.462, 1.465, 7.749], [9.76, 9.35, 12.366], [3.882, 0.526, 10.518], [3.768, 3.226, 12.041], [8.929, 3.806, 10.989], [6.799, -0.142, 14.561], [3.541, 6.37, 7.16], [8.438, 3.956, 7.492], [7.563, 10.369, 9.696], [2.795, 9.296, 5.838], [6.127, 4.825, 11.849], [5.598, 9.187, 6.418], [8.01, 3.517, 14.965], [0.24, 7.899, 5.971], [0.748, 9.495, 11.833], [7.489, 2.726, 21.342], [8.744, 4.243, 19.629], [2.486, 6.261, 19.254], [7.845, 0.827, 15.356], [7.488, 9.727, 21.343], [3.65, 0.972, 21.84], [8.187, 2.284, 17.332], [0.985, 6.221, 22.935], [7.533, 0.974, 23.3], [10.017, 6.223, 21.541], [10.016, 2.723, 21.543], [7.453, 2.562, 19.192], [2.28, 4.472, 23.311], [0.985, 2.721, 22.935], [1.062, 7.868, 19.031], [6.245, 0.964, 19.262], [8.833, 0.684, 19.613], [7.532, 4.473, 23.298], [6.24, 2.72, 22.929], [3.74, 7.718, 19.796], [8.902, 4.472, 21.827], [2.702, 9.312, 14.256], [1.999, 2.507, 19.265], [0.843, 7.696, 16.862], [-0.161, 0.972, 23.356], [4.966, 6.076, 17.083], [5.85, 8.827, 18.211], [5.093, 0.971, 23.361], [5.755, 2.529, 16.167], [8.81, 8.432, 19.652], [0.986, 9.72, 22.936], [-0.162, 4.473, 23.357], [2.239, 6.225, 21.354], [1.124, 4.608, 19.616], [1.649, 3.866, 16.052], [9.813, 6.412, 17.085], [4.16, 1.905, 14.889], [10.015, 9.721, 21.544], [1.366, 2.098, 15.232], [0.895, 4.976, 14.658], [4.763, 9.721, 21.548], [6.239, 6.22, 22.929], [2.28, 0.975, 23.312], [5.092, 7.97, 23.36], [7.239, 9.787, 19.314], [8.903, 0.972, 21.828], [3.431, 1.259, 19.791], [2.238, 2.726, 21.352], [7.49, 6.225, 21.342], [4.827, 7.978, 16.612], [3.026, 8.432, 17.172], [2.28, 7.974, 23.309], [3.652, 7.971, 21.838], [0.933, 0.872, 18.857], [10.123, 4.925, 18.39], [5.092, 4.471, 23.36], [7.532, 7.973, 23.297], [2.988, 2.902, 17.571], [0.005, 9.581, 19.286], [4.624, 4.137, 17.484], [-0.162, 7.97, 23.357], [4.763, 2.721, 21.548], [7.373, 9.703, 13.112], [6.24, 9.72, 22.93], [8.903, 7.971, 21.827], [1.208, 8.303, 14.994], [5.423, 3.361, 12.171], [0.237, 3.329, 17.449], [4.764, 6.22, 21.546], [3.65, 4.471, 21.839], [2.238, 9.728, 21.353], [3.777, 4.68, 19.43], [-0.214, 9.432, 17.328], [1.13, 2.382, 13.069], [3.663, 3.946, 15.396], [9.191, 5.142, 14.037], [5.516, 5.788, 12.939], [3.077, 5.752, 14.002], [10.262, 1.177, 16.724], [6.398, 1.297, 11.913], [6.206, 3.904, 18.574], [1.875, 5.796, 17.317], [6.021, 6.168, 19.49], [3.704, 9.778, 18.951], [5.784, 7.858, 13.364], [3.418, 0.189, 15.443], [3.518, 1.883, 12.921]]}, "run_times": ["melt and quench of 2 cells with the learned potential PET-MAD, 64 runs (159 atoms): 2,047 to 5,089 s each on 4 vCPUs (AMD EPYC, Intel Xeon).", "r²SCAN relaxation, 128 runs (159 atoms): 94 to 1,174 s each on 16 vCPUs (AMD EPYC, Intel Xeon).", "HSE06 single point, 4 runs (159 atoms): 416 to 817 s each on 16 vCPUs (AMD EPYC, Intel Xeon)."]}